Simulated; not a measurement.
{"fragment": "CH3CHCH", "formula": "C3H5", "face": "Co(0001)", "about": "Part of a network of reactions for the thermal atomic layer deposition of Co on itself. The slab was cut from the crystal at rev-vdW-DF2's lattice (a = 2.478, c = 4.003 Å), and is 6.0 Å thick, with its lowest 50% of atoms held. It's a magnet in rev-vdW-DF2, with up to 1.7 μB on an atom, and the learned potentials that proposed its structures take no spin. In rev-vdW-DF2's tests of this slab with Cl, CO and an adatom, a finer k-mesh than the energies' moved an energy of adsorption by up to 0.02 eV (1.2%), a wider cell (where the site was the same) by 0.01 eV (0.7%), and more held layers by 0.02 eV (0.9%), where the percentages are of those energies' mean size. r²SCAN+rVV10 makes the clean slab a stronger magnet than rev-vdW-DF2 does (1.80 μB an atom against 1.67), and can stand apart on it: counted from CH₄ and H₂, it puts a C atom 0.67 eV higher, against at most 0.13 on the pure metals without spin.", "method": "Plane-wave PAW DFT. rev-vdW-DF2 made the structures and vibrations, from starts that learned potentials proposed, and r²SCAN+rVV10, optB88-vdW and RPBE are single points on those structures. optB88-vdW is close kin to rev-vdW-DF2, so their agreement shows little, and RPBE has no dispersion, so it binds large fragments too weakly. A star marks what is adsorbed. Each fragment is alone in its cell on a clean face, where a film that grows is crowded and rough. Energies are electronic, with no zero-point energy unless they say so. The slab is Co64, with its lowest 32 atoms held, in a cell of 0.85 nm² by 22.5 Å, with a dipole correction. Its k-mesh is 2×2 shifted for structures and 3×3 shifted for energies, which are extrapolated from a Gaussian smearing of 0.2 eV. Each energy had a search for lower electronic states. rev-vdW-DF2's also tested for a magnet, and the other methods have spin only where it found one. Free molecules and solids were relaxed in rev-vdW-DF2 too, in cells and meshes of their own, and each method has one cutoff for them and the slab. Atoms count as bonded within 1.22 times the sum of their covalent radii plus 0.1 Å, and hollows of different stacking aren't told apart. Wavenumbers are with the slab held still, so by the reduced mass the stretch of a bond to one of its atoms is too low, by up to about half where that atom is much the lighter.", "search": "The learned potential PET-MAD relaxed 112 starts, which were made by docking it at random sites. It then tried 64 changes to the lowest. Another learned potential relaxed 144 more starts. DFT relaxed 5 of the proposed structures.", "known_errors": ["Against 9 binding energies of H, O and small molecules on Ru, Rh and Ir, derived from measurements, the mean absolute error was 0.33 eV (29% of the mean size) in rev-vdW-DF2, 0.49 (43%) in r²SCAN+rVV10, 0.33 (29%) in optB88-vdW and 0.29 (25%) in RPBE. In rev-vdW-DF2, all of them were too strong. RPBE's error is mostly that of NH₃ and two alkanes, which it binds too weakly or not at all. In rev-vdW-DF2, 7 differences between them of over 0.2 eV (0.61 on average) were 25% off, and 100% had the right sign. So rev-vdW-DF2 missed our pass mark (0.2 eV and 25%, with differences under 50% off and 85% right in sign). Trends between faces are barely tested. No measured case had a halogen, a precursor or a large ligand, or was on Mo or a compound.", "A random 75 early fragments were searched again, about three times as hard and from another seed. In rev-vdW-DF2 that found a state over 0.1 eV lower (3% of a mean formation energy) in 6 of them, by at most 0.8 eV. The larger ones among them had had about 50 to 65 starts on PET-MAD, where later ones have 112."], "first_starts_that_became_something_else_on_PET-MAD": {"CH3CCH* + H*": 17}, "formation_energy_eV": {"reaction": "3 CH4(g) → CH3CHCH* + 3.5 H2(g)", "rev-vdW-DF2": 2.21, "r²SCAN+rVV10": 2.56, "optB88-vdW": 2.27, "RPBE": 3.4, "range": "1.19 eV, 46% of their mean size (0.35 eV without RPBE)", "signs": "agree"}, "in_rev-vdW-DF2": {"bonded": "C to 3 Co; H to 1 Co; C to 1 Co", "bonds_to_the_slab_Å": {"C1–Co(s)": [1.92, 2.01, 2.02], "H2–Co(s)": [1.79], "C3–Co(s)": [2.14]}, "own_bonds_Å": {"C1–H2": 1.16, "C1–C3": 1.42, "C3–H4": 1.1, "C3–C5": 1.51, "C5–H6": 1.1, "C5–H7": 1.1, "C5–H8": 1.1}, "bader_charge_e": -0.45, "bader_charges_e": {"C1": -0.46, "H2": 0.0, "C3": -0.09, "H4": 0.03, "C5": 0.03, "H6": 0.02, "H7": 0.0, "H8": 0.01}, "work_function_eV": {"clean": 5.21, "with_it": 4.6}, "d_band_centre_of_the_bonded_atoms_when_clean_eV": -1.39, "moment_of_the_cell_μB": {"clean": 106.89, "with_it": 105.48}, "largest_move_of_a_slab_atom_Å": 0.1, "wavenumbers_cm-1": "77 108 185 225 255 306 391 548 722 756 904 990 1036 1195 1221 1345 1357 1418 1434 2335 2915 2974 2983 3007", "poses_and_their_eV_above_it_on_the_structures_mesh": [["C to 3 Co; H to 1 Co; C to 1 Co", 0.0], ["C to 3 Co; H to 1 Co; C to 1 Co", 0.03], ["C to 3 Co; H to 1 Co; C to 1 Co", 0.07]], "structure_Å": "C1 0.00 0.00 1.40; H2 -0.01 1.10 1.79; C3 0.87 -0.82 2.16; H4 0.56 -1.86 2.33; C5 1.83 -0.28 3.18; H6 2.74 -0.89 3.23; H7 2.12 0.76 2.95; H8 1.37 -0.30 4.19; Co(s) 0.08 1.50 0.04; Co(s) 1.35 -0.69 0.08; Co(s) -1.21 -0.67 0.06"}, "run_times": ["a search for a fragment's poses with the learned potential PET-MAD (72 atoms): 296 s on 16 vCPUs (AMD EPYC).", "relaxations with a learned potential, and not DFT (72 atoms): 20 s on one shared H100.", "rev-vdW-DF2 relaxation of a slab, 6 runs (64 to 72 atoms): 82 to 869 s each on 16 vCPUs (AMD EPYC, Intel Xeon).", "rev-vdW-DF2 single point on a slab, with a search for lower electronic states, 3 runs (64 to 72 atoms): 132 to 294 s each on 16 vCPUs (AMD EPYC, Intel Xeon).", "r²SCAN+rVV10 single point on a slab, with a search for lower electronic states, 2 runs (64 to 72 atoms): 241 to 1,252 s each on 16 vCPUs (AMD EPYC, Intel Xeon).", "optB88-vdW single point on a slab, with a search for lower electronic states, 2 runs (64 to 72 atoms): 228 to 277 s each on 16 vCPUs (Intel Xeon).", "RPBE single point on a slab, with a search for lower electronic states, 2 runs (64 to 72 atoms): 124 to 514 s each on 16 vCPUs (AMD EPYC, Intel Xeon).", "rev-vdW-DF2 force constants of an adsorbate by finite differences in the DFT code, 2 runs (72 atoms): 567 to 568 s each on 16 vCPUs (AMD EPYC, Intel Xeon)."]}